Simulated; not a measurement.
{"title": "V dissolved in TiSi", "series": ["Guests in TiSi, between the sites", "Guests in TiSi, on the Si site", "Guests in TiSi, on the Ti site", "V in silicides, between the sites", "V in silicides, on a metal's site", "V in silicides, on a non-metal's site"], "method": "Plane-wave PAW DFT in our DFT code, in a neutral periodic cell of the ideal crystal, of fixed size, at 0 K, with no zero-point energy or spin–orbit coupling. The learned potential PET-MAD-S 1.6 proposed starting structures, and gives none of the values. r²SCAN relaxed them with quicker settings: a 2×2×2 k-mesh, a smearing of 0.2 eV, coarser grids, larger cores for a host's late metals, and plane waves that fade out around 390 eV. r²SCAN's energies are single points at those structures, on a 6×6×5 mesh (interpolated from a coarser one) with that cutoff at 390 eV and a search for lower electronic and magnetic states, and are extrapolated from a smearing of 0.1 eV to none. PBEsol, RPBE and optB86b-vdW gave single points on the coarse mesh, with spin only where r²SCAN has moments and with those structures stretched to each one's own lattice, and take r²SCAN's correction for the mesh.", "definitions": "A solution energy is that of putting one guest atom in the crystal, and is positive where that costs energy. The guest comes from body-centred cubic V. A removed host atom goes to a reservoir at either of two limits. Each is where the host meets that pure element (hexagonal close-packed Ti; diamond-cubic Si) or, if that comes first, where the other element's vacancies cost nothing. Each method has its own limits, which are named as in r²SCAN. These are outer bounds, which ignore antisites, the host's other compounds and any that the guest would form. A relaxation volume is by how much the defect would swell the crystal at a fixed shape (which the bulk modulus also assumes), from the cell's pressure. The strain energy is roughly what that swelling would take off the solution energy, and hasn't been taken off. A route's highest saddle includes the making of any vacancy, and so is its activation energy in equilibrium, along its easiest direction. Routes and sites that aren't listed aren't compared, and may be lower.", "known_errors": "These solution energies haven't been checked against measurements. Interstitials' barriers in compounds haven't been checked against measurements. In compounds, activation energies were on average 51% off the measured ones, and 9 of 10 were too high. That misses our mark for the values. In tests, a final mesh 1.6 times as dense moved 9 solution energies by 0.03 eV on average (0.9% of their size, and 0.06 eV at most). Cells of twice the size moved 15 solution energies by 0.05 eV on average (1.4% of their size, and 0.19 eV at most). VASP in our DFT code's place moved 9 solution energies by 0.01 eV on average (0.3% of their size, and 0.03 eV at most).", "host": {"name": "TiSi", "structure": "FeB type", "space_group": "Pnma (62)", "r²SCAN lattice constants, Å": [6.507, 3.631, 4.99], "r²SCAN bulk modulus, GPa": 155, "supercell": "96 sites, at least 11.91 Å from their images", "formation energy, eV per atom": {"r²SCAN": -0.81, "PBEsol": -0.85, "RPBE": -0.74, "optB86b-vdW": -0.77}, "r²SCAN mean Bader charges, e": {"Ti": 1.26, "Si": -1.26}, "r²SCAN chemical potentials, in eV from the pure elements'": {"Ti-rich": {"Ti": 0.0, "Si": -1.61}, "Si-rich": {"Ti": -1.61, "Si": 0.0}}}, "sites": {"on the Ti site": {"solution energy, eV": {"against pure Ti": {"r²SCAN": 0.86, "PBEsol": 0.85, "RPBE": 0.8, "optB86b-vdW": 0.86}, "Ti-rich": {"r²SCAN": 0.86, "PBEsol": 0.85, "RPBE": 0.8, "optB86b-vdW": 0.86}, "Si-rich": {"r²SCAN": -0.75, "PBEsol": -0.86, "RPBE": -0.68, "optB86b-vdW": -0.69}}, "agreement": "r²SCAN, PBEsol, RPBE and optB86b-vdW put its value against pure Ti from 0.80 to 0.86 eV, a spread of 7% of r²SCAN's value.", "in r²SCAN": {"guest's nearest atoms' distances, Å": {"Si": [2.52, 2.53, 2.53, 2.54, 2.54, 2.69, 2.73], "Ti": [3.19, 3.19, 3.23, 3.23, 3.24, 3.24]}, "guest's Bader charge, e": 0.9, "guest's Bader volume, Å³": 11.5, "guest's moment, μB": 0.0, "relaxation volume, Å³": -3.7, "those distances in the perfect crystal, Å": {"Si": [2.56, 2.57, 2.57, 2.57, 2.57, 2.72, 2.76], "Ti": [3.19, 3.19, 3.23, 3.23, 3.23, 3.23]}, "guest's distance from the site, Å": 0.01, "largest move of a host atom, Å": 0.05, "strain energy of the fixed cell, eV": 0.0, "atoms around the guest (x y z from it, Å)": "Si -0.85 0.00 -2.38; Si 1.78 -1.80 0.08; Si 1.78 1.80 0.08; Si -1.41 -1.80 1.11; Si -1.41 1.80 1.11; Si -0.85 0.00 2.56; Si 2.37 0.00 -1.37; Ti -2.29 -1.81 -1.28; Ti -2.29 1.81 -1.28; Ti 0.96 -1.81 2.49; Ti 0.96 1.82 2.49; Ti 0.95 -1.82 -2.50; Ti 0.95 1.82 -2.50; Ti 3.23 0.00 1.21; Ti -3.25 0.00 1.20"}}, "on the Si site": {"solution energy, eV": {"against pure Si": {"r²SCAN": 2.55, "PBEsol": 2.72, "RPBE": 2.41, "optB86b-vdW": 2.52}, "Ti-rich": {"r²SCAN": 0.94, "PBEsol": 1.01, "RPBE": 0.94, "optB86b-vdW": 0.98}, "Si-rich": {"r²SCAN": 2.55, "PBEsol": 2.72, "RPBE": 2.41, "optB86b-vdW": 2.52}}, "agreement": "r²SCAN, PBEsol, RPBE and optB86b-vdW put its value against pure Si from 2.41 to 2.72 eV, a spread of 12% of r²SCAN's value.", "in r²SCAN": {"guest's nearest atoms' distances, Å": {"Si": [2.46, 2.46, 3.14], "Ti": [2.5, 2.58, 2.58, 2.61, 2.61, 2.8, 2.91]}, "guest's Bader charge, e": -0.16, "guest's Bader volume, Å³": 15.4, "guest's moment, μB": 1.1, "relaxation volume, Å³": 4.6, "guest's moment in the other methods, μB": {"PBEsol": 0.0, "RPBE": 0.0, "optB86b-vdW": 0.0}, "those distances in the perfect crystal, Å": {"Si": [2.39, 2.39], "Ti": [2.56, 2.57, 2.57, 2.57, 2.57, 2.72, 2.76]}, "guest's distance from the site, Å": 0.18, "largest move of a host atom, Å": 0.12, "strain energy of the fixed cell, eV": 0.01, "atoms around the guest (x y z from it, Å)": "Si -0.67 -1.80 1.53; Si -0.67 1.80 1.53; Ti 0.73 0.00 -2.39; Ti 1.70 -1.93 0.23; Ti 1.70 1.93 0.23; Ti -1.54 -1.84 -1.01; Ti -1.54 1.85 -1.01; Ti 0.71 0.00 2.71; Ti -2.50 0.00 1.49; Si 3.00 0.00 -0.90; Si -3.33 0.00 -0.92"}}, "added, as an interstitial": {"solution energy, eV": {"r²SCAN": 4.55, "PBEsol": 4.39, "RPBE": 4.39, "optB86b-vdW": 4.35}, "agreement": "r²SCAN, PBEsol, RPBE and optB86b-vdW put it from 4.35 to 4.55 eV, a spread of 4% of r²SCAN's value.", "in r²SCAN": {"form": "The guest lies off the sites, 1.18 Å from the nearest. Empty or shared site: Ti (1.2 Å from the guest). An atom of Ti lies off the sites, 1.87 Å from the guest.", "guest's nearest atoms' distances, Å": {"Ti": [1.87, 2.37], "Si": [2.21]}, "guest's Bader charge, e": 0.14, "guest's Bader volume, Å³": 11.3, "guest's moment, μB": 0.0, "relaxation volume, Å³": 18.8, "atoms around the guest (x y z from it, Å)": "Ti -1.23 -0.92 -1.08; Si 1.35 1.62 -0.68; Ti 0.20 1.50 1.83; Si -1.68 -0.45 1.85; Si 1.02 -2.25 -0.66; Si -2.17 1.31 0.33; Ti 2.54 -0.43 0.48; Si 1.60 -0.42 -2.05; Ti 0.13 -2.29 1.74; Si 1.58 -0.43 2.85; Ti -0.74 3.17 -0.74; Si -2.38 -2.38 0.47; Ti 0.16 1.35 -3.18", "strain energy of the fixed cell, eV": 0.12}}}, "compared": {"Ti-rich": {"lowest of these sites": {"r²SCAN": "Ti site", "PBEsol": "Ti site", "RPBE": "Ti site", "optB86b-vdW": "Ti site"}, "each route's highest saddle over the guest on its lowest site, eV": {"as an interstitial": {"r²SCAN": 4.16, "PBEsol": 4.04, "RPBE": 4.04, "optB86b-vdW": 3.94}, "by Ti vacancies": {"r²SCAN": 6.59, "PBEsol": 6.78, "RPBE": 6.14, "optB86b-vdW": 6.47}}, "lowest of these routes": {"r²SCAN": "as an interstitial", "PBEsol": "as an interstitial", "RPBE": "as an interstitial", "optB86b-vdW": "as an interstitial"}}, "Si-rich": {"lowest of these sites": {"r²SCAN": "Ti site", "PBEsol": "Ti site", "RPBE": "Ti site", "optB86b-vdW": "Ti site"}, "each route's highest saddle over the guest on its lowest site, eV": {"as an interstitial": {"r²SCAN": 5.77, "PBEsol": 5.74, "RPBE": 5.51, "optB86b-vdW": 5.49}, "by Ti vacancies": {"r²SCAN": 4.98, "PBEsol": 5.07, "RPBE": 4.66, "optB86b-vdW": 4.92}}, "lowest of these routes": {"r²SCAN": "by Ti vacancies", "PBEsol": "by Ti vacancies", "RPBE": "by Ti vacancies", "optB86b-vdW": "by Ti vacancies"}}}, "run_times": ["r²SCAN relaxation of the perfect supercell, in our DFT code (96 atoms): 67 s on 16 vCPUs (AMD EPYC).", "r²SCAN single points at the full cutoff, on the fine mesh with a search for lower electronic states, and on the coarse mesh, in our DFT code, 8 runs (96 to 97 atoms): 22 to 32 s each on one H100.", "single points in PBEsol, RPBE, optB86b-vdW, in our DFT code, 4 runs (96 to 97 atoms): 9 to 22 s each on one H100.", "relaxations of a reference crystal or molecule in each functional, in our DFT code, 8 runs (1 to 8 atoms): 5 to 53 s each on 8 vCPUs (AMD EPYC).", "a search for single sites' forms with the learned potential PET-MAD-S 1.6, which only proposes structures, 2 runs (96 atoms): 78 to 85 s each on 4 vCPUs (AMD EPYC).", "r²SCAN relaxations of one site, in our DFT code, 2 runs (96 atoms): 194 to 285 s each on 8 vCPUs (AMD EPYC 9755, Intel Xeon 6975P-C).", "a search for forms and paths with the learned potential PET-MAD-S 1.6, which only proposes structures (97 atoms): 1,494 s on 8 vCPUs (Intel Xeon).", "a stretch of the search for the lowest path, which is many r²SCAN relaxations and elastic bands, in our DFT code (97 atoms): 673 s on one H100."]}